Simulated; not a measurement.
{"formula": "Y2ScAlS6", "space_group": "R3", "property": "Bader charges", "method": {"name": "r²SCAN, with Bader's analysis of the density", "program": "our DFT code", "known_error": "In our tests on over 100 crystals, our DFT code's and VASP's mean charges of an element differed by 0.01 e in the median, and by about 0.3 e at most, in perchlorates, where our DFT code's match a calculation with all the electrons."}, "notes": ["A Bader charge is not an oxidation state: in a salt it's usually smaller, and in an alloy it also counts how the atoms share the space.", "Our own script averages the atoms' charges, and gives any maximum of the density on a bond between two like atoms of a non-metal or metalloid to those atoms.", "The remaining notes are on the crystal's structure and ground state.", "The gap in r²SCAN is typically 20 to 30% too narrow, by our tests."], "structure": {"cell": {"a": 6.606, "c": 17.335}, "sites": [["Y", "3a", 0, 0, 0], ["Y", "3a", 0, 0, 0.5003], ["Sc", "3a", 0, 0, 0.205], ["Al", "3a", 0, 0, 0.7044], ["S", "9b", 0.0498, 0.3355, 0.7756], ["S", "9b", 0.0605, 0.705, 0.2804]], "relaxed_in": "r²SCAN", "starting_structure": "a calculated one from the Alexandria database"}, "values": {"mean_charges_e": {"Y": 2.07, "Sc": 1.88, "Al": 2.36, "S": -1.4}, "mean_basin_volumes_Å3": {"Y": 14.9, "Sc": 10.2, "Al": 4.9, "S": 28.9}}, "ground_state": {"method": "r²SCAN", "program": "our DFT code", "energy_above_hull_meV_per_atom": 87, "magnetic_order": "none"}, "run_times": {"this_property": ["Our DFT code, r²SCAN single point with Bader charges (10 atoms, 6×6×6 k-mesh): 19 s on 4 vCPUs (AMD EPYC)."]}}